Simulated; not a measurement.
{"formula": "MgCd3O4", "space_group": "P-43m", "property": "point defect", "of": {"defect": "interstitial O"}, "method": {"name": "HSE06 supercell at one k-point, with the atoms held where r²SCAN left them after a search in PBEsol, and corrected for its size", "program": "VASP 6.6.1, with our DFT code for the band gap and the permittivities, and pydefect 0.10.1 for the correction"}, "notes": ["Each charge's spin was chosen at a k-point that splits degenerate levels, and in PBEsol unless another came close there, so a higher one may be the true one. Only its likeliest places were calculated, so a lower one may have been missed. Only the nearest neighbours are listed, so longer bonds may be left out.", "The remaining notes are on the crystal's structure and ground state.", "The gap of an oxide of Zn, Cd, In or tetravalent Sn in r²SCAN is often half the real one."], "caution": "Some of these results are doubtful; see the notes after them.", "values": {"host_band_gap_eV": 1.83, "stable_charges": [1, 0], "transition_levels": [{"charges": "+1/0", "above_valence_band_eV": 0.91, "below_conduction_band_eV": 0.92}]}, "structure": {"cell": {"a": 4.938}, "sites": [["Mg", "1a", 0, 0, 0], ["Cd", "3c", 0, 0.5, 0.5], ["O", "4e", 0.2315, 0.2315, 0.2315]], "relaxed_in": "r²SCAN", "starting_structure": "a calculated one from the Alexandria database"}, "ground_state": {"method": "r²SCAN", "program": "our DFT code", "energy_above_hull_meV_per_atom": 110, "magnetic_order": "none"}, "notes_on_the_results": {"notes": ["Charges from +2 to −2 were calculated, in a supercell of 64 atoms whose images lie 9.9 Å apart. There, at one mean-value k-point, away from Γ, VASP relaxed 19 defect structures with PBEsol, and then, with r²SCAN, the best at each charge that the defect held. A relaxation stops, often at its first step in the second functional, once it is predicted to gain under 4 meV more in the first or 8 meV in the second, and that gain is counted. One that runs out of steps may have up to 50 meV left. The size correction (after Kumagai and Oba) uses a static permittivity of 9.4.", "VASP then ran HSE06 on three of the defect's structures and on the perfect cell, with the atoms held. Those are the states that were stable in r²SCAN or might become so, and the hybrid hasn't tested any other charge. The valence-band top is the perfect cell's highest level, moved by r²SCAN's step from its k-point to the true top, and the gap of 1.8 eV is HSE06's by our DFT code.", "As the Fermi level rises through the gap, the defect's charge goes from +1 to 0. (+1/0) lies 0.91 eV above the valence-band top and 0.92 eV below the conduction-band bottom. No negative state was found to be stable in the gap.", "Counting from the valence-band top, the study from r²SCAN's energies, in the same gap, has (+1/0) at 0.92 eV.", "At a charge of 0, it has 1 O at 1.54 Å, and one O atom has moved 0.8 Å away from it. At a charge of +1, with one unpaired electron and 88% of the atoms' spin on two O, it has 1 O at 1.39 Å, and one O atom has moved 0.7 Å away from it.", "At a charge of +1, HSE06 leaves a force of 1.7 eV/Å, net of any in the perfect cell, on an atom, so that state might gain up to some tenths of an eV by relaxing.", "The remaining notes are on the crystal's structure and ground state.", "Another structure of this formula, one built by analogy with a form of CaCd₃O₄, in space group Cmmm, lies 49 meV per atom below the crystal."], "on_the_method": {"known_error": "This sort of defect wasn't checked systematically, but donors' levels deeper than 0.1 eV were 0.3 eV from measured ones on average, and anion vacancies' 0.5 eV."}}, "run_times": {"this_property": ["Our DFT code, r²SCAN single point (8 atoms, 5×5×5 k-mesh): 4 s on 4 vCPUs (AMD EPYC 9R45).", "Our DFT code, HSE06 single point (8 atoms, 128 k-points): 15 s on 16 vCPUs (AMD EPYC).", "Our DFT code, HSE06 single point with band energies (8 atoms, 128 k-points, bands at 1 k-point): 24 s on 16 vCPUs (AMD EPYC).", "Our DFT code, r²SCAN single point with band energies (8 atoms, 256 k-points, bands at 4 k-points): 8 s on 4 vCPUs (AMD EPYC).", "Our DFT code, r²SCAN DFPT Γ-point phonons, permittivity and Born charges with their ground state (8 atoms, 256 k-points, further k-points of its own for the field's response): 47 s on 16 vCPUs (AMD EPYC).", "pydefect, finite-size charge corrections, 18 runs: 1 to 4 s each on 4 vCPUs, summing to 43 s.", "Its runs, timed or not, include those on the perfect crystal, and the semilocal search for the defect's structures."]}}